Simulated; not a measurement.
{"formula": "Zr4CoPdAs2", "space_group": "Pm", "property": "electric field gradients and quadrupole couplings", "method": {"name": "r²SCAN", "program": "dft", "known_error": "In our tests on 74 crystals, none a known magnet or with a U, 83 quadrupole couplings lay typically 10% from the measured ones, but small ones can be far off, and in four salts with nearly degenerate d orbitals Fe's Mössbauer splittings were mostly 1.6 to 3 times too large."}, "notes": ["The gradients are for atoms at rest. Vzz is the tensor's principal value of largest size. A coupling is the size of eQVzz/h, for the isotope's tabulated quadrupole moment Q (Stone, IAEA, INDC(NDS)-0833, 2021). A site's number counts its element's sites in the structure's order.", "The gradients are those of the magnetic state, whose order, uneven filling of the orbitals or slight distortion can give a site a gradient or an asymmetry that the structure's symmetry forbids. Where it makes a site's atoms differ, the largest is given. An NQR line leaves out the hyperfine field of that order, which would split it.", "The remaining notes are on the crystal's structure and ground state.", "r²SCAN puts the magnetic metals Cr, Fe and Co too low in energy beside many of their compounds, so one that has been made can seem unstable, most of all where that element is among its competing phases."], "caution": "Some of these results are doubtful; see the notes after them.", "values": {"sites": {"Zr1": {"Vzz_1e21_V_per_m2": -4.53, "asymmetry": 0.49, "isotope": "91Zr", "quadrupole_coupling_size_MHz": 19.3, "highest_NQR_line_MHz": 5.55}, "Zr2": {"Vzz_1e21_V_per_m2": 2.08, "asymmetry": 0.64, "isotope": "91Zr", "quadrupole_coupling_size_MHz": 8.83, "highest_NQR_line_MHz": 2.48}, "Zr3": {"Vzz_1e21_V_per_m2": 2.82, "asymmetry": 0.76, "isotope": "91Zr", "quadrupole_coupling_size_MHz": 12.0, "highest_NQR_line_MHz": 3.3}, "Zr4": {"Vzz_1e21_V_per_m2": -2.39, "asymmetry": 0.3, "isotope": "91Zr", "quadrupole_coupling_size_MHz": 10.2, "highest_NQR_line_MHz": 3.0}, "Co": {"Vzz_1e21_V_per_m2": -3.92, "asymmetry": 0.51, "isotope": "59Co", "quadrupole_coupling_size_MHz": 39.8, "highest_NQR_line_MHz": 8.31}, "Pd": {"Vzz_1e21_V_per_m2": null}, "As1": {"Vzz_1e21_V_per_m2": 3.22, "asymmetry": 0.41, "Vzz_axis": "at 49° to its shortest bond (to Pd)", "isotope": "75As", "quadrupole_coupling_size_MHz": 24.2, "highest_NQR_line_MHz": 12.4}, "As2": {"Vzz_1e21_V_per_m2": -1.95, "asymmetry": 0.95, "Vzz_axis": "at 89° to its shortest bond (to Co)", "isotope": "75As", "quadrupole_coupling_size_MHz": 14.7, "highest_NQR_line_MHz": 8.38}}}, "structure": {"cell": {"a": 5.393, "b": 3.778, "c": 7.71, "beta": 110.09}, "sites": [["Zr", "1a", 0, 0, 0], ["Zr", "1a", 0.4788, 0, 0.5093], ["Zr", "1b", 0.0696, 0.5, 0.6628], ["Zr", "1b", 0.5485, 0.5, 0.1342], ["Co", "1a", 0.4024, 0, 0.8767], ["Pd", "1b", 0.1411, 0.5, 0.2812], ["As", "1a", 0.8907, 0, 0.3775], ["As", "1b", 0.6352, 0.5, 0.7875]], "relaxed_in": "r²SCAN", "starting_structure": "a calculated one from the Open Quantum Materials Database"}, "ground_state": {"method": "r²SCAN", "program": "dft", "energy_above_hull_meV_per_atom": 62, "magnetic_order": "antiferromagnetic"}, "notes_on_the_results": {"notes": ["In 10²¹ V/m², Vzz comes out as +6.69 (asymmetry 0.16) at Pd. That isn't given as a value, since it's what is left of large parts that cancel, on which our codes have disagreed.", "By Löwdin's projections, As1's p orbital along the axis of Vzz holds 1.30 electrons, and the two across it 1.32 each on average; As2's p orbital along the axis of Vzz holds 1.32 electrons, and the two across it 1.31 each on average. These counts move charge from anions to cations, so they compare only between sites with like neighbours, and to about 0.03 electron. In our tests an imbalance of under 0.2 electron followed the gradient poorly.", "At Zr1, Zr2, Zr3, Zr4 and Co, a coarser mesh of k-points may change the gradient by up to a quarter, or by 0.04 × 10²¹ V/m² where it is small.", "Where the asymmetry is near 1, Vzz's sign and axis say little.", "The remaining notes are on the crystal's structure and ground state.", "Only some starts reach its moments, and DFT often gives such a metal moments that the real one lacks, so this one's may not be real."]}, "run_times": {"this_property": ["r²SCAN single point with electric field gradients, 2 runs (16 atoms, spin-polarised): 5.0 min (384 k-points) and 8.8 min (700 k-points) on 16 vCPUs (Intel Xeon).", "r²SCAN single point (16 atoms, 384 k-points, spin-polarised): 3.6 min on 16 vCPUs (AMD EPYC).", "Together these used 4.6 vCPU-hours."]}}